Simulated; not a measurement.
{"formula": "Nb6NiC4", "space_group": "Cmcm", "property": "electric field gradients and quadrupole couplings", "method": {"name": "r²SCAN", "program": "our DFT code", "known_error": "In our tests on 74 crystals, 83 quadrupole couplings of various elements lay typically 10% from the measured ones, and within 25% four times in five, though small ones can be far off."}, "notes": ["The gradients are for atoms at rest. Vzz is the tensor's principal value of largest size. A coupling is the size of eQVzz/h, for the isotope's tabulated quadrupole moment Q (Stone, IAEA, INDC(NDS)-0833, 2021). A site's number counts its element's sites in the structure's order.", "The gradient at Ni is less sure than the known error says. In our repeats of gradients over 0.3 × 10²¹ V/m² that passed our other checks, our DFT code's and VASP's sizes differed by over a quarter at 17 of 48 sites of Ni and 12 of 44 of Ir, against 4% of all others."], "caution": "Some of these results are doubtful; see the notes after them.", "values": {"sites": {"Nb1": {"Vzz_1e21_V_per_m2": -6.01, "asymmetry": 0.13, "Vzz_axis": "towards a neighbouring C", "isotope": "93Nb", "quadrupole_coupling_size_MHz": 46.5, "highest_NQR_line_MHz": 7.73}, "Nb2": {"Vzz_1e21_V_per_m2": -6.22, "asymmetry": 0.13, "Vzz_axis": "along c", "isotope": "93Nb", "quadrupole_coupling_size_MHz": 48.2, "highest_NQR_line_MHz": 8.02}, "Nb3": {"Vzz_1e21_V_per_m2": -1.35, "asymmetry": 0.15, "Vzz_axis": "at 80° to its shortest bond (to C)", "isotope": "93Nb", "quadrupole_coupling_size_MHz": 10.5, "highest_NQR_line_MHz": 1.74}, "Nb4": {"Vzz_1e21_V_per_m2": -3.77, "asymmetry": 0.04, "Vzz_axis": "along c", "isotope": "93Nb", "quadrupole_coupling_size_MHz": 29.2, "highest_NQR_line_MHz": 4.87}, "Ni": {"Vzz_1e21_V_per_m2": -3.11, "asymmetry": 0.36, "isotope": "61Ni", "quadrupole_coupling_size_MHz": 12.2, "highest_NQR_line_MHz": 6.21}, "C1": {"Vzz_1e21_V_per_m2": -0.2, "asymmetry": 0.28}, "C2": {"Vzz_1e21_V_per_m2": -0.89, "asymmetry": 0.12}}}, "structure": {"cell": {"a": 3.193, "b": 10.614, "c": 16.441}, "sites": [["Nb", "4a", 0, 0, 0], ["Nb", "4c", 0, 0.1566, 0.25], ["Nb", "8f", 0, 0.2781, 0.5791], ["Nb", "8f", 0, 0.4588, 0.1542], ["Ni", "4c", 0, 0.8342, 0.25], ["C", "8f", 0, 0.0893, 0.1247], ["C", "8f", 0, 0.3621, 0.0407]], "relaxed_in": "r²SCAN", "starting_structure": "a calculated one from the Alexandria database"}, "ground_state": {"method": "r²SCAN", "program": "our DFT code", "energy_above_hull_meV_per_atom": 16, "magnetic_order": "none"}, "notes_on_the_results": {"notes": ["By Löwdin's projections, Nb1's d orbitals hold 3.97 electrons, and dxy + dx²−y² − (dxz + dyz)/2 − dz² is −0.21, with z along the axis of Vzz; Nb2's d orbitals hold 4.19 electrons, and dxy + dx²−y² − (dxz + dyz)/2 − dz² is +0.13, with z along the axis of Vzz; Nb4's d orbitals hold 4.14 electrons, and dxy + dx²−y² − (dxz + dyz)/2 − dz² is −0.08, with z along the axis of Vzz. These counts move charge from anions to cations, so they compare only between sites with like neighbours, and to about 0.03 electron. A positive imbalance makes Vzz more positive, but uneven p orbitals, which aren't counted, often outweigh it.", "At Ni, C1 and C2, a coarser mesh of k-points may change the gradient by up to a quarter, or by 0.04 × 10²¹ V/m² where it is small."]}, "run_times": {"this_property": ["Our DFT code, r²SCAN single point with electric field gradients, 2 runs (22 atoms): 10 s (441 k-points) and 17 s (640 k-points) on 16 vCPUs (AMD EPYC).", "Our DFT code, r²SCAN single point (22 atoms, 441 k-points): 14 s on 16 vCPUs (AMD EPYC).", "Together these used 11 vCPU-minutes."]}}